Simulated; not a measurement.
{"formula": "Bi4MnSe7", "space_group": "C2/m", "property": "Bader charges", "method": {"name": "r²SCAN+rVV10, with Bader's analysis of the density", "program": "our DFT code", "known_error": "In our tests on over 100 crystals, our DFT code's and VASP's mean charges of an element differed by 0.01 e in the median, and by about 0.3 e at most, in perchlorates, where our DFT code's match a calculation with all the electrons."}, "notes": ["Sites are numbered by element in the order of the structure's list, and are given only where an element's atoms differ by 0.05 e or more.", "A Bader charge is not an oxidation state: in a salt it's usually smaller, and in an alloy it also counts how the atoms share the space.", "Our own script averages the atoms' charges, and gives any maximum of the density on a bond between two like atoms of a non-metal or metalloid to those atoms.", "The values leave out spin–orbit coupling.", "The remaining notes are on the crystal's structure and ground state.", "A non-collinear magnetic order, of which none was calculated, may be lower.", "The ground state's band edges weren't searched for again with spin–orbit coupling, so its gap with that may be too wide. The ground state's two gaps alone don't show whether spin–orbit coupling has inverted the bands.", "Without spin–orbit coupling, the gap in r²SCAN+rVV10 of a compound of Pb, Bi or Po can be far wider than the real one, as it is in PbTe and Bi₂Te₃.", "With spin–orbit coupling a gap in r²SCAN+rVV10 is usually too narrow, unless the bands are inverted, so it needn't be nearer the real one than the gap without.", "r²SCAN+rVV10 can choose the wrong magnetic order, or give one to a crystal that really has none."], "values": {"mean_charges_e": {"Bi": 1.15, "Mn": 1.18, "Se": -0.83}, "charges_of_unlike_sites_e": {"Se1": -0.87, "Se2": -0.81, "Se3": -0.79, "Se4": -0.86}, "mean_basin_volumes_Å3": {"Bi": 24.1, "Mn": 13.0, "Se": 31.4}}, "structure": {"cell": {"a": 13.381, "b": 4.106, "c": 12.397, "beta": 104.91}, "sites": [["Bi", "4i", 0.1221, 0, 0.4275], ["Bi", "4i", 0.3204, 0, 0.1604], ["Mn", "2a", 0, 0, 0], ["Se", "2d", 0, 0.5, 0.5], ["Se", "4i", 0.028, 0, 0.8014], ["Se", "4i", 0.258, 0, 0.6464], ["Se", "4i", 0.3519, 0, 0.9497]], "relaxed_in": "r²SCAN+rVV10", "starting_structure": "a calculated one, made by putting other elements into a structure from the Materials Project or the Crystallography Open Database and relaxing it with the learned potential PET-OMat"}, "ground_state": {"method": "r²SCAN+rVV10", "program": "our DFT code", "energy_above_hull_meV_per_atom": 11, "magnetic_order": "antiferromagnetic"}, "run_times": {"this_property": ["Our DFT code, r²SCAN+rVV10 single point with Bader charges (24 atoms, 60 k-points, spin-polarised): 68 s on 16 vCPUs (AMD EPYC)."]}}